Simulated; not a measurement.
{"formula": "TmPO4", "space_group": "I4_1/amd", "property": "the optical frequencies, with the atoms that move in each", "method": {"name": "lattice dynamics at Γ, starting from the crystal as relaxed in RPBE", "program": "our DFT code", "run_in": "RPBE", "as_run": ["Our DFT code calculated the vibrations at Γ by perturbation theory in RPBE, for the relaxed crystal."], "in_general": "The harmonic frequencies at the zone centre of the primitive cell are calculated in the ground state's own method and magnetic order, for a metal or an insulator. They leave out the longitudinal shift, anharmonicity and the rest of the zone, so they can't show that a crystal is stable. Against 15 or more crystals' measurements, r²SCAN's and HSE06's highest frequency was typically 2 or 3% off, more if soft. Our DFT code gives the force constants, or VASP the forces on displaced atoms, from which our own scripts take them. The scripts impose the crystal's symmetry and the acoustic sum rule, and find the modes.", "caveats": ["Our PAW files hold the 4f electrons of Tm in the core, as those of a trivalent ion, so its 4f moments and levels are left out unless a method treats that shell by name."]}, "notes": ["Our DFT code calculated the vibrations at Γ by perturbation theory in RPBE, for the relaxed crystal."], "structure": {"origin_choice": 2, "cell": {"a": 6.978, "c": 6.023}, "sites": [["Tm", "4a", 0, 0.75, 0.125], ["P", "4b", 0, 0.25, 0.375], ["O", "16h", 0, 0.0757, 0.2119]], "relaxed_in": "RPBE", "starting_structure": "a measured one from the Crystallography Open Database"}, "values": {"lowest_optical_vibration_at_Γ_in_cm⁻¹": 122, "highest_vibration_at_Γ_without_the_longitudinal_shift_in_cm⁻¹": 999}, "notes_on_the_results": {"notes": ["Optical vibrations at Γ in cm⁻¹, each with the element that has the largest share of its kinetic energy: 122 (×2, 91% Tm), 126 (96% Tm), 130 (100% O), 170 (×2, 46% O), 180 (×2, 82% O), 229 (100% O), 240 (55% O), 262 (×2, 75% O), 293 (68% O), 311 (100% O), 317 (×2, 98% O), 398 (100% O), 462 (100% O), 488 (×2, 74% O), 530 (100% O), 546 (×2, 81% O), 597 (67% O), 621 (71% O), 921 (100% O), 927 (×2, 57% O), 936 (100% O), 961 (×2, 58% O), 998 (54% O), 999 (59% O). In a polar crystal these are the transverse frequencies.", "Each element's frequency in cm⁻¹, if one of its atoms moved in every primitive cell, all in step, with the other atoms held, as a root mean square over sites and directions: Tm 134, P 698 and O 560. The root mean square of all the frequencies at Γ, with the three acoustic ones as zero, is 542 cm⁻¹."]}, "run_times": {"this_calculation": ["Our DFT code, RPBE DFPT Γ-point phonons with their ground state (12 atoms, 4×4×4 k-mesh): 37 s on 4 vCPUs (AMD EPYC)."]}}